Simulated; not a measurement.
{"material": "amorphous As₃₅Te₆₀Se₅", "family": "infrared chalcogenide glasses", "design": {"base": "Te", "second": "Se", "second_percent": 5, "third": "As", "third_percent": 35, "fourth": null, "fourth_percent": 0}, "nominal_atomic_percent": {"As": 35.0, "Se": 5.0, "Te": 60.0}, "method": "One cell of this glass, which learned potentials quenched from the melt and DFT then relaxed. One cell's values scatter about the glass's. The melts were cooled under a load, which was chosen to bring six trial glasses near their measured densities. So fast a quench leaves more disorder than a real glass has, and the composition may really crystallise or unmix. VASP then calculated the cells in r²SCAN+rVV10 at one k-point, without spin. A cell counts as relaxed if no force is over 0.15 eV/Å. A learned potential proposes how the ions follow a strain or a field, and directions in which it slides are pinned. That can leave one cell's modulus a fifth too high. The moduli are Voigt's averages, an upper bound. Neighbours are counted within 0.4 Å of the sum of their covalent radii but not across four-membered rings, and their means are over the atoms. The mean bond length averages each kind of bond's median. The formation energy is from the elements' crystals and molecules, whose runs had their own cutoff and k-meshes, with no correction. The electrons' responses are plain r²SCAN's. The spectrum is of independent electrons on a finer mesh, with the empty bands raised by HSE06's shift. Tauc's line is fitted where α is 100,000 to 400,000 per cm. The index is at 1550 nm, from that spectrum alone. The index leaves out the defects' absorption, below the Tauc gap or under 0.25 eV in r²SCAN. A nearly gapless cell's index can be a fifth from the others'.", "check_against_measurements": {"summary": "Against measurements on chalcogenide films and glasses, this method's mean error, and its root-mean-square error in a change, were: density 3% low and 4% (32 cases, and 1 with no value); Young's modulus 14% low and 20% (32 cases); index 7% high and 11% (18 cases); dielectric constant κ 4% high and 24% (8 cases, and 2 with no value); Tauc gap 22% low and 29% (27 cases). Over amorphous materials of all sorts, they were 1% high and 2% for 50 bond lengths, and 1% high and 13% for 53 coordination numbers. Between like materials the Tauc gap did no better than predicting no change. There were too few cases to judge dielectric constant κ. No formation energy or thermal conductivity was compared.", "properties": {"density": {"bar": "met", "least_change_taken_as_resolved": "10%"}, "Young's modulus": {"bar": "missed, with an error in a change of 20%, against a bar of 13% and 44% for predicting no change", "least_change_taken_as_resolved": "22%"}, "refractive index": {"bar": "missed, with an error in a change of 11%, against a bar of 3.5% and 22% for predicting no change", "least_change_taken_as_resolved": "13%"}, "mean bond length": {"bar": "missed, with an error in a change of 2.7% among films, against a bar of 2% and 22% for predicting no change", "least_change_taken_as_resolved": "4%"}, "mean coordination number": {"bar": "missed, with an error in a change of 13% (15% among films), against a bar of 10% and 69% for predicting no change", "least_change_taken_as_resolved": "17%"}}, "failed": {"Tauc gap, between like materials": "an error in a change of 29%, against a bar of 9% and 24% for predicting no change"}}, "atoms_in_the_cell": {"As": 36, "Se": 5, "Te": 61}, "density_g_per_cm3": 5.376, "youngs_modulus_gpa": 19.077, "mean_coordination": 2.51, "mean_bond_length_angstrom": 2.692, "formation_energy_ev_per_atom": 0.115, "bulk_modulus_gpa": 14.752, "shear_modulus_gpa": 7.426, "failures": [], "structure_from_the_learned_potential": {"cubic_cell_side_angstrom": 14.806, "positions_angstrom": {"As": [[8.453, 14.4, 3.421], [3.762, 6.841, 2.916], [12.163, 12.15, 0.028], [5.439, 0.487, 13.429], [2.529, 12.864, 14.324], [1.676, 0.405, 10.936], [3.203, 0.422, 14.52], [11.259, 12.445, 12.55], [11.44, 3.891, 14.034], [0.649, 0.62, 3.996], [14.186, 9.147, 6.793], [9.765, 3.538, 5.483], [1.977, 6.478, 8.522], [5.287, 12.14, 14.276], [4.327, 3.823, 7.938], [4.579, 0.27, 1.806], [5.182, 12.469, 4.484], [9.682, 6.331, 1.973], [7.427, 13.784, 6.88], [5.413, 13.68, 10.941], [13.427, 1.393, 9.227], [6.391, 7.193, 9.174], [9.268, 13.394, 13.832], [6.266, 10.74, 9.016], [7.954, 5.033, 12.424], [9.7, 6.042, 5.589], [12.135, 11.515, 7.425], [2.33, 7.9, 1.204], [0.891, 10.031, 8.583], [12.846, 4.586, 12.121], [4.934, 5.326, 9.883], [5.891, 14.734, 5.164], [6.494, 14.042, 0.552], [10.68, 13.874, 2.452], [9.913, 11.993, 1.027], [11.396, 6.45, 3.796]], "Se": [[3.535, 13.187, 2.851], [9.442, 14.095, 5.573], [4.872, 12.697, 8.717], [14.329, 2.668, 12.372], [11.619, 0.49, 7.954]], "Te": [[10.959, 3.759, 10.088], [10.728, 9.909, 12.144], [1.981, 10.284, 2.444], [5.336, 3.075, 14.125], [5.492, 9.775, 0.677], [6.724, 11.605, 12.166], [10.556, 2.896, 3.055], [2.288, 4.023, 2.137], [10.625, 0.527, 0.262], [13.638, 11.332, 9.57], [7.669, 7.016, 4.184], [4.063, 9.254, 4.158], [0.261, 7.876, 2.807], [11.232, 8.885, 4.89], [8.02, 9.268, 14.406], [7.614, 1.209, 8.288], [13.223, 9.779, 0.371], [14.038, 9.681, 12.485], [2.239, 12.754, 11.657], [12.366, 5.006, 7.906], [8.09, 2.758, 1.488], [10.857, 6.419, 14.404], [3.699, 0.293, 6.569], [14.202, 5.958, 14.284], [6.287, 4.049, 3.125], [9.514, 2.723, 12.636], [12.952, 0.615, 11.703], [3.211, 3.305, 12.251], [12.38, 10.843, 3.352], [10.385, 12.759, 8.951], [2.008, 9.593, 13.111], [1.758, 3.882, 8.595], [0.078, 13.416, 0.651], [0.082, 11.52, 5.052], [7.911, 14.548, 10.638], [9.527, 10.095, 9.551], [7.002, 7.733, 11.68], [2.147, 11.727, 7.015], [0.238, 7.086, 10.374], [7.545, 10.285, 6.771], [14.592, 4.525, 5.382], [13.393, 2.022, 5.014], [9.552, 6.346, 10.799], [13.141, 13.645, 6.283], [7.244, 3.028, 5.686], [2.168, 5.481, 14.235], [9.512, 8.978, 1.882], [4.351, 8.871, 8.913], [0.647, 14.595, 8.553], [4.021, 1.439, 10.221], [2.728, 2.114, 4.65], [5.576, 6.354, 1.077], [2.918, 7.246, 12.025], [4.076, 5.338, 5.778], [12.707, 7.615, 8.791], [1.189, 7.351, 6.106], [5.886, 7.716, 6.175], [6.863, 3.672, 10.462], [14.486, 4.88, 2.606], [0.371, 1.219, 1.448], [7.36, 11.989, 3.052]]}}, "structure_relaxed_by_dft": {"cubic_cell_side_angstrom": 14.976, "positions_angstrom": {"As": [[8.41, 14.555, 3.474], [3.746, 6.827, 2.889], [12.1, 12.327, 0.065], [5.511, 0.348, 13.697], [2.686, 12.901, 14.538], [1.856, 0.296, 11.273], [3.286, 0.31, 14.857], [11.322, 12.835, 12.721], [11.668, 3.987, 14.35], [0.77, 0.414, 3.942], [14.323, 9.141, 6.922], [10.17, 3.449, 5.559], [1.958, 6.446, 8.693], [5.491, 12.176, 14.314], [4.223, 3.731, 8.16], [4.731, 0.02, 1.916], [5.271, 12.544, 4.712], [10.058, 6.505, 2.179], [7.593, 14.034, 7.043], [5.825, 13.761, 11.153], [13.81, 1.444, 9.465], [6.2, 7.255, 9.248], [9.242, 13.773, 13.888], [6.315, 10.683, 9.056], [7.948, 5.661, 12.328], [10.239, 5.979, 5.904], [12.193, 11.809, 7.469], [2.319, 7.984, 1.154], [0.854, 10.201, 8.606], [13.254, 4.61, 12.537], [4.723, 5.424, 10.001], [5.941, 14.854, 5.32], [6.626, 14.028, 0.601], [10.586, 13.965, 2.42], [9.755, 12.24, 0.845], [11.758, 6.703, 4.034]], "Se": [[3.638, 13.158, 3.03], [9.543, 14.366, 5.592], [5.187, 12.845, 8.943], [14.691, 2.671, 12.86], [11.939, 0.666, 8.223]], "Te": [[10.859, 3.85, 10.342], [10.545, 10.405, 12.076], [1.944, 10.366, 2.405], [5.678, 2.92, 14.286], [5.656, 9.907, 0.648], [7.284, 11.721, 12.428], [10.929, 3.148, 3.035], [2.205, 4.007, 1.911], [10.635, 0.713, 0.383], [13.754, 11.53, 9.579], [7.702, 6.699, 4.094], [3.983, 9.19, 4.165], [0.222, 8.005, 2.71], [11.193, 9.145, 4.989], [8.108, 9.056, 14.666], [7.566, 1.353, 8.357], [12.898, 9.819, 0.15], [13.427, 9.704, 12.385], [2.262, 12.75, 11.929], [12.31, 5.446, 7.715], [8.591, 2.721, 1.47], [11.258, 6.583, 14.748], [3.708, 0.357, 6.611], [14.431, 6.126, 14.431], [6.604, 4.343, 3.079], [9.751, 2.99, 12.818], [13.312, 0.714, 11.952], [3.486, 3.188, 12.584], [12.517, 10.936, 3.355], [10.567, 13.239, 8.951], [1.279, 9.637, 13.524], [1.64, 3.835, 8.723], [0.199, 13.263, 0.581], [14.974, 11.741, 4.961], [8.102, 0.085, 10.772], [9.47, 10.494, 9.188], [6.523, 7.836, 11.812], [2.201, 11.739, 6.928], [0.227, 7.267, 10.516], [7.664, 10.386, 6.834], [14.786, 4.34, 5.31], [13.692, 1.84, 4.939], [9.983, 6.464, 10.821], [13.507, 13.769, 6.334], [7.618, 3.071, 5.576], [2.334, 5.611, 14.308], [9.534, 9.109, 2.09], [4.253, 8.962, 8.637], [0.836, 14.754, 8.88], [4.213, 1.3, 10.539], [2.782, 2.047, 4.513], [5.563, 6.394, 1.034], [2.712, 7.738, 12.144], [4.025, 5.17, 5.874], [12.752, 7.94, 8.84], [1.104, 7.303, 6.317], [5.673, 7.455, 6.11], [6.931, 4.071, 10.467], [14.611, 4.875, 2.56], [0.066, 0.872, 1.437], [7.405, 12.097, 3.199]]}}, "run_times": ["melt and quench on a learned NEP in LAMMPS, and an anneal on PET-MAD-S 1.6, 6 runs (98 to 102 atoms): 793 to 1,327 s each on 4 vCPUs (AMD EPYC).", "r²SCAN+rVV10 relaxation in VASP, 6 runs (98 to 102 atoms): 864 to 3,779 s each on 16 vCPUs (AMD EPYC, Intel Xeon).", "r²SCAN response to a field in VASP, 3 runs (98 to 102 atoms): 5,175 to 9,493 s each on 16 vCPUs (AMD EPYC).", "r²SCAN+rVV10 elastic constants in VASP, 6 runs (98 to 102 atoms): 1,011 to 1,809 s each on 16 vCPUs (AMD EPYC, Intel Xeon).", "HSE06 levels in VASP, 4 runs (98 to 102 atoms): 179 to 347 s each on 16 vCPUs (AMD EPYC, Intel Xeon).", "r²SCAN optical spectrum in VASP, 4 runs (98 to 102 atoms): 499 to 965 s each on 16 vCPUs (AMD EPYC, Intel Xeon).", "r²SCAN+rVV10 force constants in VASP, 2 runs (102 atoms): 600 to 1,936 s each on 16 vCPUs (AMD EPYC).", "r²SCAN response to a field in VASP, with no result: 125 s on 16 vCPUs (AMD EPYC)."]}